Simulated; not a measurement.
{"formula": "Mg2Cu", "space_group": "Fddd", "property": "a calculation that gave no result", "of": "relaxed structure and ground state", "method": {"name": "r²SCAN-L", "program": "VASP 6.6.1", "in_general": "The crystal is relaxed with density functional theory in VASP, a plane-wave PAW code, using r²SCAN-L, a meta-GGA functional that takes the density's Laplacian in place of the orbitals' kinetic energy, with spin. DFT starts from a learned potential's guess (PET-MAD or PET-OMat) where that lies near the starting structure, and from the starting structure too where the guess goes far. A few collinear magnetic orders are tried wherever a moment survives, and the relaxation keeps the starting symmetry unless such an order lowers it. All this is at 0 K, for perfectly ordered crystals, without zero-point energy, spin–orbit coupling, a Hubbard U or long-range dispersion forces. VASP gives the energies, forces and stresses, and our own optimiser moves the atoms and the cell, with the stress corrected for the finite cutoff. With moments it converges badly in VASP at these settings. In our tests on 16 small magnets a tenth of its runs failed, and only four crystals had a result after four or more hours on 16 CPUs. Four elements that it doesn't take here converged in it to energies that seem too low by over 0.1 eV per atom, and a compound could do the same."}, "notes": ["Its times may leave out other runs that it had begun."], "structure": {"relaxed_in": null, "starting_structure": "a measured one from the Crystallography Open Database", "before_relaxation": {"space_group": "Fddd", "origin_choice": 2, "cell": {"a": 5.284, "b": 9.07, "c": 18.25}, "sites": [["Mg", "16f", 0.125, 0.286, 0.125], ["Mg", "16g", 0.125, 0.125, 0.536], ["Cu", "16g", 0.125, 0.125, 0.253]]}}, "notes_on_the_results": {"notes": ["The electrons did not reach self-consistency."]}, "run_times": {"this_calculation": ["VASP, r²SCAN-L single point, with its SCF unconverged, 2 runs (12 atoms, 20 k-points, spin-polarised, light settings): 64 to 68 min each on 4 vCPUs (AMD EPYC).", "VASP, check of an input that wasn't run, unfinished: 2 s on 4 vCPUs (AMD EPYC).", "Together these used 8.8 vCPU-hours."]}}